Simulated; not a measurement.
{"formula": "Sr2PdGa2", "space_group": "C2/m", "property": "Bader charges", "method": {"name": "r²SCAN, with Bader's analysis of the density", "program": "our DFT code", "known_error": "In our tests on over 100 crystals, our DFT code's and VASP's mean charges of an element differed by 0.01 e in the median, and by about 0.3 e at most, in perchlorates, where our DFT code's match a calculation with all the electrons."}, "notes": ["Sites are numbered by element in the order of the structure's list, and are given only where an element's atoms differ by 0.05 e or more.", "A Bader charge is not an oxidation state: in a salt it's usually smaller, and in an alloy it also counts how the atoms share the space.", "Our own script averages the atoms' charges, and gives any maximum of the density on a bond between two like atoms of a non-metal or metalloid to those atoms.", "Electrons between the atoms, as in an electride, count as an atom's unless the density has a maximum there."], "structure": {"cell": {"a": 11.629, "b": 4.384, "c": 11.396, "beta": 115.49}, "sites": [["Sr", "4i", 0.008, 0, 0.1641], ["Sr", "4i", 0.1913, 0, 0.6132], ["Pd", "4i", 0.2967, 0, 0.1651], ["Ga", "4i", 0.3082, 0, 0.9404], ["Ga", "4i", 0.4884, 0, 0.6156]], "relaxed_in": "r²SCAN", "starting_structure": "a calculated one from the Alexandria database"}, "values": {"mean_charges_e": {"Sr": 1.31, "Pd": -1.22, "Ga": -0.7}, "charges_of_unlike_sites_e": {"Ga1": -0.25, "Ga2": -1.15}, "mean_basin_volumes_Å3": {"Sr": 21.4, "Pd": 28.0, "Ga": 30.1}}, "ground_state": {"method": "r²SCAN", "program": "our DFT code", "energy_above_hull_meV_per_atom": 44, "magnetic_order": "none"}, "run_times": {"this_property": ["Our DFT code, r²SCAN single point with Bader charges (10 atoms, 400 k-points): 21 s on 16 vCPUs (AMD EPYC)."]}}